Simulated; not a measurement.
{"formula": "Cu5Au6Ga", "space_group": "Immm", "property": "optical response and colour of a metal", "method": {"name": "r²SCAN", "program": "dft", "known_error": "In our tests on 21 metals, its reflectance near 633 nm missed the measured one by 4 percentage points in the median, but by 19 to 28 in copper, TiN and AuAl₂, and in an earlier test by 38 in VN."}, "notes": ["The spectrum is that of independent particles, without local fields or spin–orbit coupling. The free electrons' damping isn't calculated, but taken as 0.1 eV. The transitions between bands are smeared by 0.1 eV, and their lifetimes, which would smooth peaks and dips, are left out.", "A reflectance is a flat surface's at normal incidence, and the colour is that of its mirror reflection in daylight. They and ε are means over polarisations. The film is free-standing and has that mean ε, and the sunlight is AM1.5G. The sphere is far smaller than the wavelength, and a value for a range is a mean over photon energy.", "r²SCAN puts the filled d bands of Cu and Au too high, so any transitions from them begin too low, in a true metal by some tenths of an eV.", "The lowest plasmon is taken as the first energy at which ε₁ rises through zero with an ε₂ under 2, or under 5 if that zero is sharp."], "structure": {"cell": {"a": 4.166, "b": 6.821, "c": 12.503}, "sites": [["Cu", "2a", 0, 0, 0], ["Cu", "4i", 0, 0, 0.3311], ["Cu", "4j", 0.5, 0, 0.1674], ["Au", "4h", 0, 0.253, 0.5], ["Au", "8l", 0, 0.2488, 0.1673], ["Ga", "2d", 0.5, 0, 0.5]], "relaxed_in": "r²SCAN", "starting_structure": "a calculated one from the Alexandria database"}, "values": {"unscreened_plasma_energy_of_free_electrons_eV": 7.93, "polarisation_of_plasmon_and_onset": "none, as they are those of the mean ε", "lowest_plasmon_eV": null, "interband_onset_eV": null, "reflectance_percent": {"450 nm": 49, "550 nm": 66, "633 nm": 81, "650 nm": 84}, "permittivity_at_633_nm": {"ε1": -12, "ε2": 5.3}, "interband_ε2": {"0.5 eV": 60, "0.75 eV": 33, "1 eV": 13, "1.25 eV": 6.5, "1.5 eV": 3.9, "2 eV": 4.7, "3 eV": 7.6, "5 eV": 5.1}, "plasmonic_quality_−ε1/ε2_at_633_nm": 2.3, "colour_CIELAB": {"L*": 86, "a*": 5, "b*": 17, "C*": 17}, "sunlight_absorbed_by_an_opaque_piece_percent": 20, "daylight_through_a_10_nm_film_percent": 47, "width_of_hyperbolic_range_eV": 0.0, "absorption_of_a_small_sphere_in_water_um2_per_um3": {"400 to 700 nm": 29, "700 to 1350 nm": 1.1}, "mean_interband_ε2_from_800_to_2500_nm": 20}, "ground_state": {"method": "r²SCAN", "program": "dft", "energy_above_hull_meV_per_atom": 16, "magnetic_order": "none"}, "notes_on_the_results": {"notes": ["The free electrons' plasma energy is 7.93 eV (8.0 along a, 7.9 along b and 7.9 along c). The mean ε₁ first rises through zero at 7.93 eV, but with an ε₂ of 3.4 that is too damped to count as a plasmon. With such a loss a zero counts only if its width is under a fifth of its energy, and this one's width is more than that energy. The mean ε has no plasmon up to 23 eV.", "Up to 8 eV, the mean ε₂ of the transitions between bands has a local peak of 8.1 at 3.4 eV. It is already over 1 at 0.3 eV, the lowest energy that is looked at, so no onset is given.", "At 633 nm, depending on the polarisation, it reflects 81% along a, 80% along b and 83% along c, a contrast of 3 points.", "The absorption of a small sphere of it in water has no strong, clear peak between 0.5 and 5 eV, but rises to 76 μm² per μm³ by 5 eV. The sphere's plasmon needs ε₁ near −3.5 and a small ε₂.", "From 7.70 eV to 8 eV, the highest that is looked at, ε₁ is negative for one polarisation and positive for another. But to count as hyperbolic it has to be larger in size than ε₂ in both, and no such range is 0.05 eV wide. Within that stretch it comes nearest at 7.96 eV, where ε is 0.03 + 3.5i along a, −0.06 + 3.3i along b and 0.06 + 3.4i along c."]}, "run_times": {"this_property": ["r²SCAN single point with independent-particle optics (12 atoms, 432 k-points, 170 bands, k·p interpolation between the k-points): 5.2 min on 4 vCPUs (Intel Xeon)."]}}